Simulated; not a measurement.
{"material": "amorphous B₅₇H₂₂Si₂₁ at 2.141 g/cm³", "family": "covalent amorphous films", "design": {"base": "B", "second": "Si", "second_percent": 21, "third": "H", "third_percent": 22, "fourth": null, "fourth_percent": 0, "packing": 97}, "nominal_atomic_percent": {"B": 57.0, "H": 22.0, "Si": 21.0}, "method": "One cell of this glass, which learned potentials quenched from the melt and DFT then relaxed. One cell's values scatter about the glass's. Springs hindered gas molecules from forming while it was hot, and where there is Si they also hinder any O from bonding to C or H. The density is an input. So fast a quench leaves far more dangling bonds than a real film has, and the composition may really crystallise or unmix. VASP then calculated the cells in r²SCAN+rVV10 at one k-point, without spin. A cell counts as relaxed if no force is over 0.15 eV/Å. A learned potential proposes how the ions follow a strain or a field, and directions in which it slides are pinned. That can leave one cell's modulus a fifth too high. The moduli are Voigt's averages, an upper bound. Neighbours are counted within 0.4 Å of the sum of their covalent radii but not across four-membered rings, and their means are over the atoms other than hydrogen. The mean bond length averages each kind of bond's median, and leaves out bonds to hydrogen. The formation energy is from the elements' crystals and molecules, whose runs had their own cutoff and k-meshes, with no correction. The electrons' responses are plain r²SCAN's. The spectrum is of independent electrons on a finer mesh, with the empty bands raised by HSE06's shift. The index is at 633 nm, from ε∞ in a finite field, with that spectrum's dispersion. A defect's absorption can pull a cell's index below √ε∞.", "check_against_measurements": {"summary": "Against measurements on deposited films, at their measured densities, this method's mean error, and its root-mean-square error in a change, were: Young's modulus 15% high and 31% (9 cases, and 4 with no value); index 31% high and 76% (10 cases, and 7 with no value); dielectric constant κ 4% low and 23% (13 cases, and 1 with no value). Over amorphous materials of all sorts, they were 1% high and 2% for 50 bond lengths, and 1% high and 13% for 53 coordination numbers. The index did no better than predicting no change. No formation energy or thermal conductivity was compared.", "properties": {"Young's modulus": {"bar": "missed, with an error in a change of 31%, against a bar of 22% and 143% for predicting no change", "least_change_taken_as_resolved": "37%"}, "dielectric constant κ": {"bar": "missed, with an error in a change of 23%, against a bar of 15% and 40% for predicting no change", "least_change_taken_as_resolved": "27%"}, "mean bond length": {"bar": "missed, with an error in a change of 2.7% among films, against a bar of 2% and 22% for predicting no change", "least_change_taken_as_resolved": "4%"}, "mean coordination number": {"bar": "missed, with an error in a change of 13% (15% among films), against a bar of 10% and 69% for predicting no change", "least_change_taken_as_resolved": "17%"}}, "failed": {"refractive index": "an error in a change of 76%, against a bar of 3.5% and 18% for predicting no change"}}, "atoms_in_the_cell": {"B": 66, "H": 26, "Si": 25}, "density_g_per_cm3": 2.141, "youngs_modulus_gpa": 134.147, "mean_coordination": 5.495, "mean_bond_length_angstrom": 1.883, "formation_energy_ev_per_atom": 0.183, "pressure_gpa": 3.8, "bulk_modulus_gpa": 92.784, "shear_modulus_gpa": 53.274, "failures": [], "structure_from_the_learned_potential": {"cubic_cell_side_angstrom": 10.38, "positions_angstrom": {"B": [[1.602, 5.734, 8.403], [9.841, 4.6, 2.827], [0.197, 6.618, 5.933], [10.057, 1.993, 3.615], [5.043, 2.514, 9.598], [4.115, 1.526, 6.951], [2.942, 0.158, 4.013], [7.076, 4.75, 2.563], [8.967, 6.903, 6.625], [0.891, 0.499, 8.547], [3.903, 0.012, 1.079], [5.361, 10.086, 8.923], [2.903, 8.896, 4.632], [2.356, 9.884, 8.015], [5.108, 8.186, 2.837], [7.538, 3.749, 1.28], [9.512, 5.311, 5.987], [4.278, 8.463, 1.251], [3.574, 1.856, 8.794], [7.531, 3.959, 4.133], [4.044, 0.657, 2.735], [4.355, 3.086, 7.977], [4.418, 0.771, 9.959], [9.232, 3.314, 1.236], [9.578, 1.781, 2.026], [9.652, 4.138, 7.239], [8.251, 1.829, 3.376], [0.183, 3.595, 4.007], [1.435, 6.887, 7.125], [8.474, 5.463, 7.406], [0.597, 7.134, 8.618], [5.999, 3.381, 8.227], [9.981, 0.508, 7.367], [3.856, 7.089, 2.468], [0.832, 5.138, 6.768], [1.481, 8.765, 2.034], [9.23, 4.806, 8.787], [0.306, 3.142, 2.31], [2.311, 7.653, 3.267], [7.955, 2.134, 1.701], [3.992, 7.715, 4.056], [8.982, 2.84, 4.669], [5.118, 10.344, 7.238], [6.632, 0.647, 8.021], [4.531, 9.53, 3.932], [0.174, 5.703, 9.462], [3.808, 0.229, 8.322], [9.199, 4.547, 4.539], [6.996, 2.267, 7.284], [8.616, 5.058, 1.69], [0.5, 4.418, 8.364], [8.432, 5.418, 3.34], [2.64, 7.633, 1.432], [6.138, 0.962, 9.774], [1.656, 9.419, 3.572], [6.951, 2.22, 9.002], [5.897, 1.226, 6.422], [10.351, 7.828, 7.161], [1.262, 0.272, 6.848], [6.846, 2.971, 2.71], [5.442, 2.867, 6.652], [5.113, 9.783, 2.198], [2.362, 0.123, 2.21], [0.066, 9.406, 6.445], [2.627, 9.26, 0.868], [9.229, 6.686, 8.529]], "H": [[5.362, 9.835, 4.722], [4.093, 5.917, 2.34], [7.772, 0.817, 3.782], [0.279, 1.083, 4.1], [4.973, 7.98, 0.331], [6.195, 7.718, 2.887], [6.986, 3.979, 0.21], [6.241, 10.121, 2.017], [0.332, 8.611, 1.679], [0.333, 5.729, 0.252], [6.256, 0.957, 5.325], [8.691, 5.92, 0.895], [1.631, 6.755, 3.622], [7.568, 10.301, 7.901], [1.655, 1.049, 1.889], [1.009, 3.306, 8.587], [6.288, 4.532, 8.498], [4.354, 6.921, 4.867], [2.245, 6.768, 0.709], [8.414, 6.64, 3.609], [0.89, 7.851, 9.638], [10.042, 0.866, 1.434], [1.79, 4.484, 6.211], [0.468, 6.962, 4.841], [6.104, 5.419, 2.477], [3.66, 4.146, 7.985]], "Si": [[8.274, 8.074, 9.588], [3.968, 4.227, 4.078], [5.301, 8.529, 6.437], [5.903, 4.277, 5.311], [1.694, 2.075, 9.424], [7.717, 0.578, 0.53], [3.424, 5.386, 9.208], [5.974, 8.281, 9.324], [2.214, 8.614, 6.514], [8.645, 10.231, 5.965], [7.53, 8.16, 5.797], [8.378, 8.892, 1.369], [1.945, 3.481, 4.918], [6.537, 5.549, 7.097], [4.844, 2.583, 2.73], [8.418, 8.342, 3.609], [2.54, 1.35, 5.667], [9.39, 10.195, 9.291], [4.867, 6.829, 8.002], [8.923, 2.305, 6.611], [1.926, 2.917, 1.129], [8.495, 3.29, 9.771], [1.547, 9.302, 9.643], [4.135, 3.624, 0.66], [10.246, 9.432, 4.407]]}}, "structure_relaxed_by_dft": {"cubic_cell_side_angstrom": 10.38, "positions_angstrom": {"B": [[1.605, 5.674, 8.39], [9.786, 4.51, 2.762], [0.165, 6.588, 5.939], [9.988, 1.935, 3.59], [5.007, 2.485, 9.549], [4.072, 1.496, 6.888], [2.868, 0.125, 3.943], [7.024, 4.703, 2.539], [8.938, 6.832, 6.625], [0.89, 0.539, 8.415], [3.739, 10.338, 0.982], [5.287, 10.044, 8.864], [2.922, 8.801, 4.598], [2.259, 9.857, 8.02], [5.086, 8.204, 2.659], [7.451, 3.71, 1.223], [9.517, 5.254, 5.964], [4.131, 8.483, 1.137], [3.553, 1.826, 8.716], [7.524, 3.886, 4.092], [3.965, 0.627, 2.714], [4.305, 3.062, 7.916], [4.333, 0.707, 9.889], [9.159, 3.26, 1.185], [9.502, 1.747, 1.988], [9.645, 4.067, 7.217], [8.163, 1.85, 3.356], [0.139, 3.521, 3.982], [1.417, 6.868, 7.134], [8.454, 5.389, 7.378], [0.597, 7.09, 8.66], [5.971, 3.355, 8.169], [9.905, 0.491, 7.332], [3.848, 7.106, 2.313], [0.832, 5.089, 6.748], [1.384, 8.67, 2.064], [9.214, 4.746, 8.762], [0.266, 3.068, 2.283], [2.318, 7.571, 3.226], [7.857, 2.074, 1.668], [4.06, 7.734, 3.956], [8.95, 2.799, 4.645], [5.059, 10.324, 7.16], [6.588, 0.642, 7.964], [4.553, 9.535, 3.789], [0.145, 5.637, 9.46], [3.753, 0.168, 8.283], [9.187, 4.509, 4.514], [6.961, 2.25, 7.237], [8.538, 4.983, 1.647], [0.492, 4.353, 8.37], [8.432, 5.387, 3.288], [2.508, 7.578, 1.409], [6.086, 0.908, 9.713], [1.639, 9.333, 3.6], [6.903, 2.166, 8.964], [5.855, 1.187, 6.366], [10.286, 7.77, 7.206], [1.2, 0.204, 6.761], [6.766, 2.942, 2.663], [5.427, 2.849, 6.593], [5.011, 9.839, 2.053], [2.225, 0.026, 2.217], [10.334, 9.35, 6.497], [2.432, 9.257, 0.836], [9.217, 6.627, 8.518]], "H": [[5.396, 9.868, 4.55], [4.195, 5.982, 2.059], [7.674, 0.847, 3.766], [0.23, 1.025, 4.035], [4.705, 8.011, 0.181], [6.2, 7.768, 2.58], [6.877, 3.957, 0.178], [6.136, 10.199, 1.857], [0.209, 8.492, 1.744], [0.331, 5.603, 0.25], [6.234, 0.933, 5.266], [8.687, 5.83, 0.833], [1.7, 6.634, 3.62], [7.524, 10.291, 7.861], [1.433, 0.901, 1.934], [0.95, 3.279, 8.797], [6.23, 4.494, 8.529], [4.569, 6.981, 4.745], [2.123, 6.718, 0.66], [8.454, 6.597, 3.545], [0.956, 7.683, 9.693], [9.946, 0.819, 1.393], [1.763, 4.495, 6.142], [0.455, 6.968, 4.858], [6.078, 5.416, 2.483], [3.619, 4.123, 7.829]], "Si": [[8.272, 8.048, 9.527], [3.895, 4.353, 3.952], [5.354, 8.456, 6.566], [5.849, 4.221, 5.21], [1.732, 1.956, 9.456], [7.632, 0.493, 0.499], [3.429, 5.309, 9.226], [6.013, 8.272, 9.167], [2.236, 8.582, 6.488], [8.565, 10.161, 5.822], [7.485, 8.048, 5.787], [8.205, 8.78, 1.369], [1.945, 3.416, 4.813], [6.523, 5.383, 7.057], [4.76, 2.552, 2.72], [8.378, 8.414, 3.653], [2.497, 1.273, 5.6], [9.371, 10.176, 9.28], [4.92, 6.684, 8.029], [8.895, 2.257, 6.587], [1.975, 2.645, 1.256], [8.463, 3.221, 9.723], [1.296, 9.298, 9.634], [4.063, 3.578, 0.635], [10.279, 9.282, 4.461]]}}, "run_times": ["melt and quenches on learned NEPs in LAMMPS, and an anneal on PET-MAD-S 1.6, 6 runs (116 to 119 atoms): 8,406 to 9,159 s each on 4 vCPUs (AMD EPYC).", "r²SCAN+rVV10 relaxation in VASP, 6 runs (116 to 119 atoms): 354 to 825 s each on 16 vCPUs (AMD EPYC, Intel Xeon).", "r²SCAN response to a field in VASP, 4 runs (116 to 119 atoms): 344 to 1,179 s each on 16 vCPUs (AMD EPYC, Intel Xeon).", "r²SCAN+rVV10 force constants in VASP, 3 runs (116 to 119 atoms): 550 to 844 s each on 16 vCPUs (AMD EPYC).", "r²SCAN+rVV10 elastic constants in VASP, 6 runs (116 to 119 atoms): 411 to 4,276 s each on 16 vCPUs (AMD EPYC, Intel Xeon).", "HSE06 levels in VASP, 4 runs (116 to 119 atoms): 54 to 63 s each on 16 vCPUs (AMD EPYC).", "r²SCAN optical spectrum in VASP, 4 runs (116 to 119 atoms): 170 to 304 s each on 16 vCPUs (AMD EPYC, Intel Xeon).", "r²SCAN+rVV10 force constants in VASP, with no result: 459 s on 16 vCPUs (AMD EPYC)."]}